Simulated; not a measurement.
{"title": "an adsorbed RuOF taking F from the terrace, and leaving as RuOF₂, on Ru(0001) with 9 F on the cell's terrace", "sort": "a metal adatom's uptake of a ligand, and its desorption", "process": "chemical etching, by neutral molecules or atoms in a vacuum, with no ions, light or solvent", "equation": "*RuOF + *F → RuOF₂(g)", "notation": "A star marks an atom or group that is bound to the metal, and (g) one molecule in the gas. The adatom is written with every ligand that touches it, whether or not that also touches the terrace.", "surface": "Ru(0001), with one Ru adatom as *RuOF, and 9 further F on the terrace in each cell (8.9 per nm²). A learned potential relaxed 240 arrangements, and DFT 3 of the lowest that have just those ligands on the adatom, a further F near it and a whole terrace. The lowest that kept those ligands and the terrace in DFT began the search for paths. But the energies count from a form that r²SCAN+rVV10 puts about 0.17 eV lower. It came from a later check, which compared the minima that DFT had already met with any new ones that a learned potential proposed and DFT relaxed, with the further F at any distance. Another may be lower still.", "series": [{"series": "A metal's adatom takes a ligand from the terrace and desorbs (the element that it takes: F; the atoms of that element that it already has: 1; its other ligands, which are O atoms: 1; the atoms of that element on the cell's terrace: 9)", "what_changes": "the metal and its face", "here": "Ru on Ru(0001)"}, {"series": "A metal's adatom takes a ligand from the terrace and desorbs (the metal and its face: Ru on Ru(0001); the element that it takes: F; its other ligands, which are O atoms: 1; the atoms of that element on the cell's terrace: 9)", "what_changes": "the atoms of that element that it already has", "here": 1}, {"series": "A metal's adatom takes a ligand from the terrace and desorbs (the metal and its face: Ru on Ru(0001); the element that it takes: F; the atoms of that element that it already has: 1; the atoms of that element on the cell's terrace: 9)", "what_changes": "its other ligands, which are O atoms", "here": 1}, {"series": "A metal's adatom takes a ligand from the terrace and desorbs (the metal and its face: Ru on Ru(0001); the element that it takes: F; the atoms of that element that it already has: 1; its other ligands, which are O atoms: 1)", "what_changes": "the atoms of that element on the cell's terrace", "here": 9}], "method": {"slab": "The slab was cut from the bulk crystal, with 4 atomic layers. The lowest 2 are held at the bulk's places. For this record DFT relaxed all but the 32 held atoms of the slab's 76 (Ru₆₅OF₁₀), in a periodic cell of 10.79 by 10.79 Å at 120° (1.01 nm²) that is 22.5 Å high.", "dft": "Plane-wave PAW DFT, with a cutoff of 570 eV (around which the plane waves fade out), a 3×3 mesh of k-points shifted from Γ by 0.5 and 0.5 of a step, Gaussian smearing of 0.2 eV and a dipole correction. Each gas is one molecule in a box, at the same cutoff. Structures were converged on r²SCAN+rVV10's own forces, to 0.03 eV/Å unless a doubt says otherwise, by our optimiser, in which a learned potential only chooses the next point. Each energy is then a single point with a search for lower electronic states, magnetic ones included. The values in rev-vdW-DF2 and RPBE are such single points on r²SCAN+rVV10's structures, and not those methods' own minima or saddles. RPBE has no dispersion term, so can put a state that dispersion binds, as it does a large adsorbed molecule, far too high.", "search": "Paths were searched with the potential PET-MAD (PET-MAD-S 1.6, learned from r²SCAN without spin), with D3(BJ) added. From 8 choices of reacting atoms it relaxed 331 poses with the bonds half made, tried to climb from 19 of them to saddles, and drove the bonds from 30 other starts, and found 43 paths, repeats included. The choices were of these sorts: with F pulled along the terrace; with F pulled off the terrace. 3 of the lowest paths were then tried in DFT. The record gives the lowest, preferring those without side reactions. Each saddle has a negative curvature in DFT, and was followed down on both sides. A lower path, or another reaction altogether, may exist. Beside those counts, a second search from 32 new starts, with another learned potential, offered DFT two further paths. Lastly, a learned potential tried 240 hops, turns and uptakes, in search of a lower route, with any minima that the terrace's symmetry or an exchange of like atoms relates taken as one. That gave none that DFT confirmed as clearly lower.", "zero_point_terms": "They are harmonic, from the vibrations of 9 atoms at and around the reacting bonds, with all the others held.", "warnings": "The optimiser's points go through the program's interface for dynamics, which can warn of a trajectory's energy whenever the search jumps to an unrelated structure. A real change of electronic state at a given structure shows against its single point, and is then listed as a doubt."}, "known_errors": ["This sort of step hasn't been checked against measurements. In a related check of 14 measured bonds of H, O, Cl and I atoms to metals, r²SCAN+rVV10 overbound by a mean 12% (28% in the four with a halogen), where RPBE erred by 5%.", "In 25 such steps whose site and path were searched again, from other seeds and harder, the barrier moved by a mean 0.09 eV (16%). It fell by 0.1 to 0.2 eV in four, and rose by 0.1 to 0.5 eV in six. ", "Energies are electronic ones, extrapolated to no smearing, with no zero-point, thermal or entropy terms and no spin–orbit coupling. They hold for this slab and coverage, and the slab's size wasn't varied for this case.", "The adatom stands for one that a step edge, an ion or earlier etching has supplied, and the cost of making it isn't included. Real metals often etch through a thicker reacted layer, or as dimers and trimers, which weren't calculated."], "doubts": ["The leaving molecule has an open shell, for which semilocal DFT without spin–orbit coupling is less sure. That bears only on the energies to the gas.", "Some of these results are doubtful; see the notes after them."], "reacting_bonds": {"mechanism_searched": "The adatom binds one more F, which may also stay bound to the terrace. The path ends at the adsorbed RuOF₂, if that has a minimum, and the desorption is then given only as an energy.", "bonds_to_form": ["Ru65–F71"], "bonds_free_to_break_or_stay": ["Ru51–F71", "Ru52–F71"]}, "outcome": "One saddle was found on the path. The step's largest rise is from the path's end to the products apart. The barrier's saddle is that of the approach across the terrace, with the new bond's atoms still 3.0 Å apart. At the path's end the new ligand is on 1 terrace atom.", "values": [{"quantity": "barrier", "definition": "The energy of the saddle less that of the surface before the step.", "eV": {"r²SCAN+rVV10": 0.13, "rev-vdW-DF2": 0.12, "RPBE": 0.05}, "agreement": "The slab's 2 methods with dispersion span 0.01 eV, or 8% of r²SCAN+rVV10's value.", "zero_point_term_to_add_eV": {"r²SCAN+rVV10": 0.02}}, {"quantity": "reverse barrier", "definition": "The energy of the saddle less that of the path's end.", "eV": {"r²SCAN+rVV10": 0.26, "rev-vdW-DF2": 0.2, "RPBE": 0.12}, "agreement": "The slab's 2 methods with dispersion span 0.06 eV, or 23% of r²SCAN+rVV10's value.", "zero_point_term_to_add_eV": {"r²SCAN+rVV10": -0.01}}, {"quantity": "largest rise", "definition": "Each method's own largest rise from one state to a later one, between the reactants and the products, among the states that it calculated. In r²SCAN+rVV10 it's from the path's end to the products apart.", "eV": {"r²SCAN+rVV10": 3.55, "rev-vdW-DF2": 3.28, "RPBE": 1.71}, "agreement": "The slab's 2 methods with dispersion span 0.27 eV, or 8% of r²SCAN+rVV10's value.", "zero_point_term_to_add_eV": {"r²SCAN+rVV10": -0.03}}, {"quantity": "reaction energy", "definition": "The energy of the products apart less that of the surface before the step. It's negative where the step releases energy. The surface after is the lowest of 3 relaxed forms.", "eV": {"r²SCAN+rVV10": 3.42, "rev-vdW-DF2": 3.21, "RPBE": 1.64}, "agreement": "The slab's 2 methods with dispersion agree on the sign, and span 0.21 eV, or 6% of r²SCAN+rVV10's value. RPBE, without dispersion, has the same sign as r²SCAN+rVV10.", "zero_point_term_to_add_eV": {"r²SCAN+rVV10": 0.0}}, {"quantity": "reaction energy before anything leaves", "definition": "The energy of the path's end less that of the surface before the step. The path's end may not be the adsorbed product's lowest form.", "eV": {"r²SCAN+rVV10": -0.13, "rev-vdW-DF2": -0.08, "RPBE": -0.07}, "agreement": "The slab's 2 methods with dispersion agree on the sign, and span 0.05 eV, or 38% of r²SCAN+rVV10's value. RPBE, without dispersion, has the same sign as r²SCAN+rVV10.", "zero_point_term_to_add_eV": {"r²SCAN+rVV10": 0.03}}, {"quantity": "desorption energy of what leaves", "definition": "The energy of the products apart less that of the path's end. It includes the surface's relaxation afterwards, and no barrier to it was searched for. The path's end may not be the adsorbed product's lowest form.", "eV": {"r²SCAN+rVV10": 3.55, "rev-vdW-DF2": 3.28, "RPBE": 1.71}, "agreement": "The slab's 2 methods with dispersion agree on the sign, and span 0.27 eV, or 8% of r²SCAN+rVV10's value. RPBE, without dispersion, has the same sign as r²SCAN+rVV10.", "zero_point_term_to_add_eV": {"r²SCAN+rVV10": -0.03}}, {"quantity": "reaction energy to the lowest adsorbed product found", "definition": "The energy of the lowest adsorbed product found, less that of the surface before the step. It came from a later check, which compared the minima that DFT had already met with any new ones that a learned potential proposed and DFT relaxed. No path to it is given. In it the adatom is on 3 terrace atoms, and has F at 1.85 Å (clear of the terrace), O at 1.92 Å (on 2 terrace atoms) and F at 2.05 Å (on 1 terrace atom). r²SCAN+rVV10 chose that product, and in RPBE the path's end is lower.", "eV": {"r²SCAN+rVV10": -0.24, "rev-vdW-DF2": -0.13, "RPBE": 0.03}, "agreement": "The slab's 2 methods with dispersion agree on the sign, and span 0.11 eV, or 46% of r²SCAN+rVV10's value."}, {"quantity": "desorption energy from the lowest adsorbed product found", "definition": "The energy of the products apart less that of this adsorbed product. No barrier to it was searched for. r²SCAN+rVV10 chose that product, and in RPBE the path's end is lower.", "eV": {"r²SCAN+rVV10": 3.66, "rev-vdW-DF2": 3.33, "RPBE": 1.6}, "agreement": "The slab's 2 methods with dispersion agree on the sign, and span 0.33 eV, or 9% of r²SCAN+rVV10's value. RPBE, without dispersion, has the same sign as r²SCAN+rVV10."}], "rate_constants": {"about": "log₁₀ of rates in s⁻¹ over one saddle at one site, by harmonic transition-state theory. Each takes its method's energies, and r²SCAN+rVV10's quantum vibrations of the atoms that the zero-point terms cover, with those under 50 cm⁻¹ raised to that. The spread is that of the methods with dispersion. It isn't the whole error, since tunnelling, other paths, anharmonic motion and the other atoms' entropy are left out. None is given where a barrier is too low for the theory, or from a molecule that the method binds by under 3kT. They haven't been checked against measurements, and aren't rates of growth or etching.", "tables": [{"of": "From the surface before the step over the saddle. The products lie above this saddle, so the whole step can be far slower.", "rates": [{"celsius": 25, "log10_per_second": {"r²SCAN+rVV10": 9.6, "rev-vdW-DF2": 9.8, "RPBE": 11.0}, "spread_in_decades": 0.2}, {"celsius": 250, "log10_per_second": {"r²SCAN+rVV10": 10.6, "rev-vdW-DF2": 10.7, "RPBE": 11.4}, "spread_in_decades": 0.1}, {"celsius": 600, "log10_per_second": {"r²SCAN+rVV10": 11.1, "rev-vdW-DF2": 11.2, "RPBE": 11.6}, "spread_in_decades": 0.1}]}, {"of": "Backwards from the path's end over the saddle.", "rates": [{"celsius": 25, "log10_per_second": {"r²SCAN+rVV10": 8.5, "rev-vdW-DF2": 9.6, "RPBE": 10.9}, "spread_in_decades": 1.1}, {"celsius": 250, "log10_per_second": {"r²SCAN+rVV10": 10.4, "rev-vdW-DF2": 11.0, "RPBE": 11.8}, "spread_in_decades": 0.6}, {"celsius": 600, "log10_per_second": {"r²SCAN+rVV10": 11.4, "rev-vdW-DF2": 11.8, "RPBE": 12.2}, "spread_in_decades": 0.4}]}]}, "notes": ["In the surface after the step the other adsorbed F atoms are in the lowest arrangement that was relaxed for this record, so the energies to the gas include their rearranging.", "In rev-vdW-DF2 the atoms' moments differ much from r²SCAN+rVV10's in the surface before the step, the saddle, the path's end and the leaving gas.", "In RPBE the atoms' moments differ much from r²SCAN+rVV10's in the surface before the step and the path's end."], "states": {"about": "All of these are r²SCAN+rVV10's, unless a key names another method. An atom's number is its place in the cell, and a bonded neighbour is any atom within about 1.3 times the sum of the covalent radii, which at a saddle can be a mere contact. Energies count from the surface before the step, with any arriving gas far away. An imaginary wavenumber is from DFT's curvature along a direction that the optimiser's model gave, so its size is a lower limit. Atoms' moments are Hirshfeld's. Where a molecule has no bound empty level, its LUMO is a state of its box. A d band's centre is taken from 10 eV below the Fermi level to 5 eV above. The dipole is the whole cell's, and is positive where its positive end is on top.", "in_order": [{"state": "the surface before the step", "is": "a minimum", "energy_eV": 0.0, "lengths_Å": {"Ru65–F71": 4.19, "Ru51–F71": 2.23, "Ru52–F71": 2.24}, "bonded_neighbours_Å": {"Ru51": "F74 2.22, F71 2.23, 9 Ru at 2.57 to 2.73", "Ru52": "F71 2.24, F73 2.27, 9 Ru at 2.57 to 2.73", "Ru65": "O66 1.80, F67 1.83, Ru58 2.37, Ru59 2.51, Ru54 2.78", "F71": "Ru63 2.15, Ru51 2.23, Ru52 2.24"}, "bader_charges_e": {"Ru51": 0.39, "Ru52": 0.37, "Ru65": 1.01, "F71": -0.61}, "moments_muB": {"cell": 0.36, "Ru51": 0.01, "Ru52": -0.01, "Ru65": 0.79, "F71": 0.0}, "work_function_eV": 7.02, "d_band_centres_from_the_fermi_level_eV": {"Ru51": -1.82, "Ru52": -1.82, "Ru65": -1.79}, "dipole_e_Å": -1.06}, {"state": "the path's start", "is": "a minimum", "energy_eV": 0.0, "lengths_Å": {"Ru65–F71": 4.2, "Ru51–F71": 2.23, "Ru52–F71": 2.25}}, {"state": "the saddle", "is": "a saddle", "energy_eV": 0.13, "lengths_Å": {"Ru65–F71": 3.04, "Ru51–F71": 3.2, "Ru52–F71": 3.18}, "angles_deg": {"Ru51–F71–Ru65": 131, "Ru52–F71–Ru65": 136}, "imaginary_wavenumber_per_cm": 55, "bonded_neighbours_Å": {"Ru51": "F74 2.20, 9 Ru at 2.54 to 2.74", "Ru52": "F73 2.23, 9 Ru at 2.55 to 2.74", "Ru65": "O66 1.79, F67 1.82, Ru58 2.39, Ru59 2.56, Ru54 2.78", "F71": "Ru63 1.91"}, "bader_charges_e": {"Ru51": 0.27, "Ru52": 0.26, "Ru65": 1.07, "F71": -0.58}, "moments_muB": {"cell": 0.39, "Ru51": -0.01, "Ru52": -0.01, "Ru65": 0.88, "F71": 0.0}, "work_function_eV": 7.18, "dipole_e_Å": -1.16}, {"state": "the path's end", "is": "a minimum", "energy_eV": -0.13, "lengths_Å": {"Ru65–F71": 2.13, "Ru51–F71": 3.77, "Ru52–F71": 3.79}, "bonded_neighbours_Å": {"Ru51": "F74 2.19, 9 Ru at 2.54 to 2.76", "Ru52": "F73 2.22, 9 Ru at 2.55 to 2.76", "Ru65": "O66 1.84, F67 1.85, F71 2.13, Ru58 2.36, Ru59 2.57, Ru54 2.79", "F71": "Ru63 2.03, Ru65 2.13"}, "bader_charges_e": {"Ru51": 0.25, "Ru52": 0.24, "Ru65": 1.22, "F71": -0.62}, "moments_muB": {"cell": 0.47, "Ru51": -0.01, "Ru52": -0.03, "Ru65": 1.18, "F71": 0.03}, "work_function_eV": 7.39, "dipole_e_Å": -1.28}, {"state": "the surface after the step", "is": "a minimum", "bonded_neighbours_Å": {"Ru51": "F74 2.09, 9 Ru at 2.55 to 2.74", "Ru52": "F68 2.19, 9 Ru at 2.54 to 2.77"}, "bader_charges_e": {"Ru51": 0.24, "Ru52": 0.21}, "work_function_eV": 6.85, "dipole_e_Å": -0.98}, {"state": "the leaving gas", "is": "a molecule of RuOF₂", "lengths_Å": {"Ru65–F71": 1.83}, "bonded_neighbours_Å": {"Ru65": "O66 1.66, F71 1.83, F67 1.83", "F71": "Ru65 1.83"}, "bader_charges_e": {"Ru65": 1.7, "F71": -0.56}, "moments_muB": {"molecule": 2.0, "Ru65": 1.52, "O66": 0.28}, "homo_lumo_gap_eV": {"r²SCAN+rVV10": 1.42}}]}, "structures": {"about": "Positions in Å of the reacting groups and the atoms that hold them, with the vacuum along +z. The minima and saddles are r²SCAN+rVV10's. The slab is periodic in its plane, so two bonded atoms may be printed a cell apart.", "the path's start": "Ru51 9.45 5.46 12.31; Ru52 8.11 7.79 12.30; Ru54 2.70 3.11 12.33; Ru58 5.48 3.04 12.32; Ru59 4.05 5.53 12.38; Ru63 6.72 5.44 12.32; Ru65 4.50 3.95 14.28; O66 2.87 3.18 14.27; F67 5.67 4.55 15.54; F71 8.03 6.18 13.86", "the saddle": "Ru51 9.47 5.45 12.27; Ru52 8.10 7.82 12.27; Ru54 2.69 3.10 12.32; Ru58 5.45 3.07 12.32; Ru59 4.08 5.49 12.39; Ru63 6.76 5.47 12.32; Ru65 4.44 3.87 14.34; O66 2.80 3.12 14.26; F67 5.36 4.14 15.88; F71 6.94 5.59 14.21", "the path's end": "Ru51 9.47 5.44 12.27; Ru52 8.10 7.82 12.28; Ru54 2.72 3.12 12.34; Ru58 5.48 3.04 12.31; Ru59 4.05 5.53 12.34; Ru63 6.71 5.44 12.32; Ru65 4.54 3.95 14.29; O66 2.91 3.11 14.26; F67 5.00 3.83 16.07; F71 6.30 5.15 14.29"}, "notes_on_the_results": {"doubts": ["The program warned of the electronic state or energy of the lowest adsorbed product (unconfirmed state)."]}, "run_times": ["search for an adatom's site with the learned potential PET-MAD and D3(BJ), 2 runs (76 atoms): 742 to 1,150 s each on 16 vCPUs (AMD EPYC).", "r²SCAN+rVV10 relaxation, with the learned potential PET-MAD choosing the steps, 16 runs (72 to 76 atoms): 260 to 3,580 s each on 16 vCPUs (AMD EPYC, AMD EPYC 9755, Intel Xeon, Intel Xeon 6975P-C, Intel Xeon Platinum 8375C).", "r²SCAN+rVV10 single point, with a search for lower electronic states, 19 runs (72 to 76 atoms): 942 to 4,718 s each on 16 vCPUs (AMD EPYC, AMD EPYC 9755, Intel Xeon, Intel Xeon 6975P-C, Intel Xeon Platinum 8375C).", "r²SCAN+rVV10 relaxations of a molecule in the DFT code, from several shapes and spins (4 atoms): 1,647 s on 8 vCPUs (Intel Xeon).", "starts for a second search with the learned potential PET-MAD and D3(BJ), 3 runs (76 atoms): 129 to 357 s each on 8 vCPUs (AMD EPYC, Intel Xeon).", "searches for saddles and their ends with a learned potential, and not DFT, 8 runs (76 atoms): 10 to 52 s each on one shared H100.", "single points on a second search's paths with the learned potential PET-MAD and D3(BJ), 3 runs (76 atoms): 66 to 96 s each on 4 vCPUs (AMD EPYC, Intel Xeon).", "search for the step's paths with the learned potential PET-MAD and D3(BJ), 3 runs (76 atoms): 779 to 2,961 s each on 16 vCPUs (AMD EPYC, Intel Xeon).", "r²SCAN+rVV10 search for saddles and their ends in the DFT code, with the learned potential PET-MAD choosing the steps, 2 runs (76 atoms): 28,174 to 54,046 s each on 16 vCPUs (AMD EPYC, Intel Xeon).", "search for the lowest product with the learned potential PET-MAD and D3(BJ) (76 atoms): 157 s on 16 vCPUs (AMD EPYC).", "relaxations with the learned potential PET-MAD and D3(BJ) (72 atoms): 378 s on 8 vCPUs (AMD EPYC).", "r²SCAN+rVV10 relaxation of a molecule in the DFT code, with the learned potential PET-MAD choosing the steps, 4 runs (4 atoms): 120 to 989 s each on 8 vCPUs (AMD EPYC 9755, Intel Xeon).", "r²SCAN+rVV10 single point of a molecule in the DFT code, with a search for lower electronic states, 3 runs (4 atoms): 69 to 665 s each on 8 vCPUs (AMD EPYC 9755, Intel Xeon).", "rev-vdW-DF2 single point of a molecule in the DFT code, with a search for lower electronic states (4 atoms): 87 s on 8 vCPUs (AMD EPYC).", "RPBE single point of a molecule in the DFT code, with a search for lower electronic states (4 atoms): 25 s on 8 vCPUs (AMD EPYC).", "rev-vdW-DF2 single point, with a search for lower electronic states, 3 runs (72 to 76 atoms): 366 to 851 s each on 16 vCPUs (Intel Xeon, Intel Xeon 6975P-C).", "RPBE single point, with a search for lower electronic states, 3 runs (72 to 76 atoms): 697 to 814 s each on 16 vCPUs (AMD EPYC 9755, Intel Xeon).", "r²SCAN+rVV10 force constants by finite differences in the DFT code, 6 runs (72 to 76 atoms): 1,304 to 7,173 s each on 16 vCPUs (AMD EPYC 9755, Intel Xeon, Intel Xeon 6975P-C).", "r²SCAN+rVV10 force constants by finite differences in the DFT code (4 atoms): 165 s on 8 vCPUs (AMD EPYC).", "rev-vdW-DF2 single points on 3 structures in the DFT code, with a search for lower electronic states (76 atoms): 2,147 s on 16 vCPUs (AMD EPYC 9755).", "RPBE single points on 3 structures in the DFT code, with a search for lower electronic states (76 atoms): 2,073 s on 16 vCPUs (AMD EPYC 9755).", "relaxations with a learned potential, and not DFT (76 atoms): 1 s on one shared H100.", "r²SCAN+rVV10 rough relaxation of a proposed saddle across its mode in the DFT code, with the learned potential PET-MAD choosing the steps, 3 runs (76 atoms): 1,451 to 1,665 s each on 16 vCPUs (AMD EPYC 9755)."]}